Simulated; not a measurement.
{"formula": "RbBe2P3O10", "space_group": "C2/c", "property": "spin–orbit splittings at the band edges", "method": {"name": "r²SCAN with spin–orbit coupling", "program": "dft", "known_error": "In our tests on 11 semiconductors with no atom heavier than tellurium, r²SCAN's split-off energies were typically 5% under the measured ones (in Carrier and Wei, arXiv:cond-mat/0403409), while its gaps are usually too narrow, and its spin splittings have had only one test against measurement (Sakano et al., arXiv:1205.3005)."}, "notes": ["The bands, and so the gap, were made self-consistent with spin–orbit coupling, with no atom moved.", "The crystal has an inversion, which with time reversal keeps every level twofold, so no band's spins are split.", "Coordinates of k are in the reciprocal axes of the conventional cell.", "The remaining notes are on the crystal's structure and ground state.", "The gap in r²SCAN is typically 20 to 30% too narrow, by our tests."], "values": {"r²SCAN_gap_without_the_coupling_eV": 6.43, "r²SCAN_gap_with_the_coupling_eV": 6.43, "valence_top_at": "near k = (0.33, 0, 0.33)", "conduction_bottom_at": "Γ", "valence_spin_splitting_meV": 0, "valence_spin_splitting_coefficient_α_eV_Å": 0, "conduction_spin_splitting_meV": 0, "conduction_spin_splitting_coefficient_α_eV_Å": 0}, "structure": {"cell": {"a": 12.213, "b": 8.715, "c": 8.956, "beta": 117.4}, "sites": [["Rb", "4e", 0, 0.2001, 0.25], ["Be", "8f", 0.2438, 0.0438, 0.0623], ["P", "4e", 0, 0.6188, 0.25], ["P", "8f", 0.1828, 0.1849, 0.7467], ["O", "8f", 0.0486, 0.2709, 0.6523], ["O", "8f", 0.106, 0.4727, 0.8763], ["O", "8f", 0.1707, 0.0675, 0.8625], ["O", "8f", 0.1955, 0.115, 0.6018], ["O", "8f", 0.2246, 0.1893, 0.1629]], "relaxed_in": "r²SCAN", "starting_structure": "a measured one from the Crystallography Open Database"}, "ground_state": {"method": "r²SCAN", "program": "dft", "energy_above_hull_meV_per_atom": 0, "magnetic_order": "none"}, "notes_on_the_results": {"notes": ["Without the coupling, neither edge is a threefold level that lies clear of the other bands, so no split-off energy is given."]}, "run_times": {"this_property": ["r²SCAN+SOC single point with band energies (32 atoms, 3×3×3 k-mesh, with a search for the band edges over many further k-points): 33 s on 16 vCPUs (AMD EPYC)."]}}